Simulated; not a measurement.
{"formula": "Ti5WZn4", "space_group": "P4/mmm", "property": "plasma frequency and Fermi velocity", "method": {"name": "r²SCAN", "program": "The DFT code and BoltzTraP2 26.3.1", "known_error": "In our tests on 28 metals, its plasma frequencies missed the measured ones by 13% in the median and were mostly too high, most of all in the magnets Fe and FeSn, at 1.7 and 2.6 times the measured."}, "notes": ["BoltzTraP2 interpolated the bands from 336 irreducible k-points. The sums over the Fermi surface are at 300 K, without spin–orbit coupling, averaged over magnetic domains. The plasma frequency is Drude's, unscreened. All electrons are taken to have one mean free path λ, which isn't calculated. Correlations that make electrons heavier are left out.", "These are the figures of the magnetic order that is given, and can change much with that order."], "caution": "The crystal's structure or ground state is in some doubt; see the notes after the results.", "values": {"plasma_frequency_eV": 2.63, "rms_fermi_velocity_1e5_m_per_s": 2.87, "resistivity_times_mean_free_path_1e-16_ohm_m2": 21.9, "lowest_plasma_frequency_eV": 1.68, "highest_plasma_frequency_eV": 2.99, "resistivity_times_mean_free_path_along_best_axis_1e-16_ohm_m2": 17.1, "resistivity_times_mean_free_path_along_worst_axis_1e-16_ohm_m2": 49.1}, "structure": {"cell": {"a": 3.181, "c": 15.409}, "sites": [["Ti", "1a", 0, 0, 0], ["Ti", "2g", 0, 0, 0.1991], ["Ti", "2g", 0, 0, 0.4031], ["W", "1d", 0.5, 0.5, 0.5], ["Zn", "2h", 0.5, 0.5, 0.0989], ["Zn", "2h", 0.5, 0.5, 0.3014]], "relaxed_in": "r²SCAN", "starting_structure": "a calculated one from the Alexandria database"}, "ground_state": {"method": "r²SCAN", "program": "dft", "energy_above_hull_meV_per_atom": 24, "magnetic_order": "antiferromagnetic"}, "notes_on_the_results": {"notes": ["The plasma frequency is 2.99 eV in the ab plane and 1.68 along c, with a root mean square of 2.63. On their own k-mesh, these sums have 0.50 states per eV and atom at the Fermi level.", "The resistivity times λ is 17.1 × 10⁻¹⁶ Ω m² in the ab plane and 49.1 along c, with a harmonic mean of 21.9.", "The remaining notes are on the crystal's structure and ground state.", "Only some starts reach its moments, and DFT often gives such a metal moments that the real one lacks, so this one's may not be real.", "In its magnetic order, a distortion strains the crystal by up to 0.9%, which is averaged out in the structure that is given."]}, "run_times": {"this_property": ["r²SCAN single point with band energies, 5 runs (20 atoms, 288 k-points, spin-polarised): from 53 s (bands at 60 k-points) to 1.9 min (bands at 320 k-points) on 16 vCPUs (AMD EPYC), summing to 7.3 min.", "BoltzTraP2, band interpolation and Boltzmann transport, 3 runs (20 atoms): from 5 s (26 bands, 60 irreducible k-points) to 6 s (28 bands, 336 irreducible k-points) on 4 vCPUs, summing to 16 s.", "Together these used 2.0 vCPU-hours."]}}